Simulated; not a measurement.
{"series": "Guests put into the same voids of amorphous W₄N, in which only the guest changes", "guest": "Ga", "host": "amorphous W₄N", "what": "One extra Ga atom, put in turn into each cell's roomiest void and the roomiest that lies 4.5 Å or more from that, and the lowest way that was found out of the place in which it comes to rest. That can be the site of a host atom, which it has pushed away. These are single hops, often uphill or with neighbours moving too, and not a path across the film.", "method": "Plane-wave PAW DFT in our DFT code, in neutral cells at the host's own lattice, with a Gaussian smearing of 0.1 eV and no vibrational terms. r²SCAN relaxed the atoms to about 0.025 eV/Å, and ran climbing-image elastic bands to 0.06, at the one k-point (¼, ¼, ¼) and without the program's default test that a top has only one unstable direction. Its energies are single points with a search for lower electronic states, on a shifted 2×2×2 mesh, with a smooth cutoff centred on 510 eV, and are extrapolated to no smearing. PBEsol and RPBE have the same structures, scaled to the host's volume in that functional, with no relaxation or search of their own, so a very low barrier can come out negative. They start from r²SCAN's state, or for a foreign guest from V to Ni afresh, with a moment on it.", "search": "The learned potential PET-MAD-S 1.6 let the guest fall, up to six times, to any lower state that it found within 2 Å or behind a barrier under 0.3 eV. It then pulled it in up to 16 directions until it rested in a well 2 Å or more away, and relaxed up to six of those paths. r²SCAN ran up to four of the lowest. From r²SCAN's start, another learned potential then made bands to up to 32 points around the guest, and r²SCAN ran up to three of the lowest. Where r²SCAN met a lower start, both searches proposed again from there, for up to six rounds in all. r²SCAN's lowest band from the last start that moves the guest 1.8 Å or more is given, with any that ends in a well preferred.", "definitions": "The solution energy is the cell's with the guest, less the host's and that of an atom of the guest's element. Where the host relaxed to a lower state once the guest was taken out, that state is the reference (host_settled_by_eV). The barrier is the path's top over its start, and the top over the element is the sum of those two. Any settling of the glass along the path counts in its top and end. An element's reference is its crystal, relaxed in each functional: orthorhombic (α) Ga. A rate is (kT/h) exp(−barrier/kT), with that prefactor assumed, for a guest that is already at the start. It ignores the hop back, and so is no rate of diffusion. Neighbours lie within 0.45 Å of the sum of the two covalent radii. Charges and volumes are Bader's, and are null where the program warned of unstable basins at or beside the guest, and for Be, whose charges proved erratic. Moments are Hirshfeld's, and in a host that is otherwise no magnet a small one on the cell alone may be an artefact. atoms_near lists those within 3.6 Å of the guest, by their x, y and z from it in Å. band is at the one k-point, and gives each image's distance of the guest from its start in Å, and its energy in eV. Of the other bands, an unfinished one was usually stopped as too high, so its top is no saddle, and one to no well ends under 0.05 eV below its top. band's_warnings are the program's own codes. estimated_change_at_a_relaxed_volume_eV comes from the pressures and the bulk modulus, and isn't included in any value.", "lab_check": "This missed its check. It rests on three loose measurements of Cu's activation energy, with a mark of 25% on average. The last probably includes the energy of solution, and our mean top over the element is 58% under it. We found no value that we could use for amorphous Ta–N, Ta–Si–N, Ti–Si–N, W–N or a carbide. In 32 scored cases in metallic glasses the same barrier was on average 53% off, and too low in all. So these single hops' barriers and rates shouldn't be taken for those of long-range diffusion. No solution energy was checked.", "known_errors": "Sites differ, so in nitrides and carbides a case's mean solution energy has a standard error of about 0.24 eV (34% of its typical size), and its mean barrier one of 0.23 eV (18%). In other hosts those are 0.16 eV (26%) and 0.18 eV (16%). A missed path leaves a barrier too high, and a missed site leaves a solution energy too high and usually its barrier too low. A settling of the glass that no run exposed counts as binding, and leaves a solution energy too low. The later rounds of the search lowered the first round's top by over 0.1 eV in 161 of 791 voids. In 5% of hops the motion across the top is chiefly the host's, so the barrier of the guest's own step may differ. In 15 cases, a search twice as hard from another seed moved 90 solution energies by a mean of 0.24 eV (31% of their mean size): 22 down and 14 up by over 0.1 eV, and at worst by 2.0. It moved 88 barriers by a mean of 0.29 eV (22% of their mean size): 22 down and 24 up by over 0.1 eV, and at worst by 2.5. It moved those 15 cases' mean barriers by a mean of 0.16 eV (12% of their mean size). Going from the one k-point to the mesh moved 1309 barriers of voids and vacancies by a mean of 0.05 eV (5% of their mean size), and a 3×3×3 mesh then moved 16 voids' barriers by a mean of 0.02 eV (1% of their mean size). VASP's r²SCAN, on the same structures, differed from 23 barriers by a mean of 0.005 eV (0.5% of their mean size). The test of a top's order left 13 voids' barriers unchanged, 12 of them in metallic glasses. Three more, in trial cells of nitrides, gave no comparison, as the repeat found a lower start. No larger cell was tried.", "the_host": {"cells": "3 periodic cells with no surface, chosen from four or five for a low energy and no strong Bragg peak, though so small a cell can be partly ordered or demixed. Learned potentials quenched them from the melt (NEP89, under 1 GPa, at about 200 and 600 K/ps; PET-MAD-S 1.6 at about 1000 K/ps), with springs to keep hot anions from pairing. The learned PET-MAD-S 1.6 annealed each briefly and kept whichever of 550 or more local disturbances, swaps of unlike atoms among them, lowered it, and r²SCAN relaxed it to about zero stress. Such a glass can still settle further, and a deposited film can be more porous, less pure or crystalline.", "atoms_in_a_cell": {"N": 20, "W": 80}, "in_r²SCAN_without_spin": {"density_g_cm3": 17.42, "one_cell's_rough_bulk_modulus_GPa": 300, "states_at_the_Fermi_level_per_eV_and_atom": 0.53, "mean_Bader_charges_e": {"N": -1.56, "W": 0.39}}}, "over_the_voids": {"solution_energy_eV": {"count": 6, "mean": {"r²SCAN": 0.75, "PBEsol": 0.55, "RPBE": 0.83}, "r²SCAN's_range": [2.01], "r²SCAN's_standard_error": 0.53, "methods'_agreement_beyond_0.05_eV": {"on_each_member's_sign": {"agree": 6, "disagree": 0}, "on_each_pair's_order": {"agree": 14, "disagree": 0, "too_close_to_tell": 1}}}, "barrier_eV": {"count": 6, "mean": {"r²SCAN": 1.43, "PBEsol": 1.4, "RPBE": 1.33}, "r²SCAN's_range": [0.49], "r²SCAN's_standard_error": 0.38, "methods'_agreement_beyond_0.05_eV": {"on_each_member's_sign": {"agree": 6, "disagree": 0}, "on_each_pair's_order": {"agree": 14, "disagree": 0, "too_close_to_tell": 1}}}, "top_over_the_element_eV": {"count": 6, "mean": {"r²SCAN": 2.18, "PBEsol": 1.95, "RPBE": 2.16}, "r²SCAN's_range": [3.22], "r²SCAN's_standard_error": 0.49, "methods'_agreement_beyond_0.05_eV": {"on_each_member's_sign": {"agree": 5, "disagree": 1}, "on_each_pair's_order": {"agree": 14, "disagree": 0, "too_close_to_tell": 1}}}}, "voids": [{"cell": 1, "solution_energy_eV": {"r²SCAN": 2.01, "PBEsol": 1.77, "RPBE": 1.98}, "barrier_eV": {"r²SCAN": 1.16, "PBEsol": 1.07, "RPBE": 1.1}, "top_over_the_element_eV": {"r²SCAN": 3.16, "PBEsol": 2.85, "RPBE": 3.08}, "end_over_start_eV": {"r²SCAN": -0.27, "PBEsol": -0.21, "RPBE": -0.16}, "log10_of_the_hop's_rate_per_s": {"100 °C": {"r²SCAN": -2.7, "PBEsol": -1.6, "RPBE": -2.0, "spread": 1.1}, "400 °C": {"r²SCAN": 4.5, "PBEsol": 5.1, "RPBE": 4.9, "spread": 0.6}}, "in_r²SCAN": {"start's_distance_from_the_void_Å": 1.4, "at_the_start": {"neighbours": {"W": {"count": 8, "shortest_Å": 2.41, "mean_Å": 2.61}}, "charge_e": -0.38, "volume_Å³": 13.3, "moment_μB": 0.0, "atoms_near": "W -2.31 0.49 -0.49; W 2.05 0.42 1.31; W 1.82 -1.68 -0.36; W -0.28 -1.60 -2.03; W -0.12 2.59 -0.48; W 1.57 0.86 -2.00; W -1.93 -1.92 0.39; W -1.01 0.21 2.60; N 0.43 1.68 2.42; N -0.81 -1.85 2.29; W -1.39 1.11 -2.88; W 1.31 -1.86 2.51; W -1.76 2.58 1.51; N -1.47 -3.04 -1.22"}, "host_atoms_displaced_over_1_Å_at_the_start": {"N": 1, "W": 1}, "rise_in_the_cell's_pressure_on_insertion_GPa": 2.83, "estimated_change_at_a_relaxed_volume_eV": {"solution_energy": -0.13, "barrier": -0.03}, "at_the_top": {"neighbours": {"W": {"count": 7, "shortest_Å": 2.45, "mean_Å": 2.59}}, "charge_e": -0.3, "volume_Å³": 13.6, "moment_μB": 0.0}, "moving_most_across_the_top": "W, 2.6 Å from the guest", "at_the_end": {"neighbours": {"W": {"count": 11, "shortest_Å": 2.56, "mean_Å": 2.76}}, "charge_e": -0.19, "volume_Å³": 13.1, "moment_μB": 0.0}, "jump_Å": 2.0, "neighbours_left_behind": 2, "other_atoms_that_moved_over_1_Å": ["W 1.9", "W 1.2", "W 1.0"], "band": [[0.0, 0.0], [0.1, 0.25], [0.2, 0.38], [0.6, 0.77], [0.9, 1.15], [1.2, 0.95], [1.4, 0.67], [1.6, 0.31], [1.8, 0.04], [1.9, -0.1], [2.0, -0.24]], "other_bands'_tops_eV": ["1.15", "1.15", "3.21 (unfinished)", "3.34 (unfinished)"], "moved_with_spin": false, "rise_in_the_cell's_pressure_from_start_to_top_GPa": 0.31}}, {"cell": 1, "solution_energy_eV": {"r²SCAN": 0.64, "PBEsol": 0.56}, "barrier_eV": {"r²SCAN": 1.86, "PBEsol": 1.89, "RPBE": 1.72}, "top_over_the_element_eV": {"r²SCAN": 2.5, "PBEsol": 2.46, "RPBE": 2.37}, "end_over_start_eV": {"r²SCAN": 1.61, "PBEsol": 1.51, "RPBE": 1.53}, "log10_of_the_hop's_rate_per_s": {"100 °C": {"r²SCAN": -12.2, "PBEsol": -12.7, "RPBE": -10.4, "spread": 2.3}, "400 °C": {"r²SCAN": -0.8, "PBEsol": -1.0, "RPBE": 0.2, "spread": 1.2}}, "in_r²SCAN": {"start's_distance_from_the_void_Å": 3.0, "at_the_start": {"neighbours": {"W": {"count": 8, "shortest_Å": 2.42, "mean_Å": 2.7}}, "charge_e": 0.08, "volume_Å³": 12.3, "moment_μB": 0.0, "atoms_near": "N 0.09 1.04 -2.16; W 2.19 -1.02 -0.13; N -1.42 -1.41 -1.38; W -1.95 0.05 1.58; W -1.11 2.04 -0.94; W 1.29 0.15 2.29; W 0.34 -2.30 -1.34; W -0.16 -2.14 1.75; W 1.89 2.21 0.25; N -1.73 2.38 0.97; N 0.92 2.19 2.09; W -3.02 -0.19 -0.97; W -1.40 -0.09 -3.04; W 1.42 -0.07 -3.07; W -2.25 -2.53 0.14"}, "host_atoms_displaced_over_1_Å_at_the_start": {"W": 1}, "rise_in_the_cell's_pressure_on_insertion_GPa": 3.09, "estimated_change_at_a_relaxed_volume_eV": {"solution_energy": -0.15, "barrier": -0.1}, "at_the_top": {"neighbours": {"W": {"count": 9, "shortest_Å": 2.45, "mean_Å": 2.77}}, "charge_e": -0.31, "volume_Å³": 14.7, "moment_μB": 0.0, "atoms_near": "W 1.93 -0.82 1.26; W -2.21 -1.05 0.22; W 2.03 1.34 -1.01; W -0.96 1.14 -2.20; N -1.79 1.91 -0.51; W 1.84 -1.32 -1.47; W -0.52 -1.21 2.55; W -0.03 -2.91 0.38; N 1.60 2.44 0.69; W -0.12 3.13 -0.03; W 0.53 1.96 2.42; N 0.32 0.10 -3.27; W -2.29 2.21 1.44"}, "moving_most_across_the_top": "W, 2.7 Å from the guest", "at_the_end": {"neighbours": {"N": {"count": 1, "shortest_Å": 2.36, "mean_Å": 2.36}, "W": {"count": 9, "shortest_Å": 2.51, "mean_Å": 2.75}}, "charge_e": -0.21, "volume_Å³": 13.9, "moment_μB": 0.0}, "jump_Å": 2.3, "neighbours_left_behind": 3, "other_atoms_that_moved_over_1_Å": ["N 1.7", "W 1.4"], "band": [[0.0, 0.0], [0.1, 0.49], [0.2, 1.06], [0.6, 1.24], [1.1, 1.49], [1.5, 1.83], [1.9, 1.66], [2.1, 1.57], [2.3, 1.46]], "other_bands'_tops_eV": ["2.39", "2.43 (unfinished)", "2.62 (unfinished)", "2.70 (unfinished)", "2.81 (unfinished)"], "moved_with_spin": false, "rise_in_the_cell's_pressure_from_start_to_top_GPa": 0.96}}, {"cell": 2, "solution_energy_eV": {"r²SCAN": 1.75, "PBEsol": 1.69, "RPBE": 1.8}, "barrier_eV": {"r²SCAN": 1.47, "PBEsol": 1.45, "RPBE": 1.26}, "top_over_the_element_eV": {"r²SCAN": 3.22, "PBEsol": 3.13, "RPBE": 3.06}, "end_over_start_eV": {"r²SCAN": -0.06, "PBEsol": -0.02, "RPBE": -0.15}, "log10_of_the_hop's_rate_per_s": {"100 °C": {"r²SCAN": -7.0, "PBEsol": -6.7, "RPBE": -4.2, "spread": 2.8}, "400 °C": {"r²SCAN": 2.1, "PBEsol": 2.3, "RPBE": 3.7, "spread": 1.6}}, "host_settled_by_eV": {"r²SCAN": 0.21}, "in_r²SCAN": {"start's_distance_from_the_void_Å": 0.9, "at_the_start": {"neighbours": {"W": {"count": 9, "shortest_Å": 2.37, "mean_Å": 2.67}}, "charge_e": -0.24, "volume_Å³": 12.6, "moment_μB": 0.0, "atoms_near": "W -0.78 -1.64 -1.52; W 1.75 -0.02 1.73; W 1.05 2.29 0.14; N -1.71 1.21 1.61; W -2.09 1.57 -0.39; W -0.24 -2.25 1.40; W 2.35 -0.12 -1.25; W 0.19 1.48 -2.29; N 0.62 1.66 2.11; W -2.43 -0.62 1.23; W 2.01 -2.51 -0.05; W -0.79 0.39 3.29"}, "host_atoms_displaced_over_1_Å_at_the_start": {"W": 1}, "rise_in_the_cell's_pressure_on_insertion_GPa": 3.24, "estimated_change_at_a_relaxed_volume_eV": {"solution_energy": -0.26, "barrier": -0.18}, "at_the_top": {"neighbours": {"W": {"count": 6, "shortest_Å": 2.47, "mean_Å": 2.52}}, "charge_e": -0.32, "volume_Å³": 13.9, "moment_μB": 0.0, "atoms_near": "W -0.20 0.56 -2.39; W 1.25 -0.99 1.92; W 0.84 2.04 1.18; N 0.03 0.60 2.46; W 1.99 -1.14 -1.12; W -2.46 0.63 -0.25; W -0.87 -2.21 -0.99; N -2.25 0.28 1.81; N -2.10 1.21 -2.18; W -2.61 -1.59 1.33; W -1.55 2.11 2.21; W 2.42 1.48 -1.99; N 1.79 -0.24 -2.99; W 3.27 1.13 0.59"}, "moving_most_across_the_top": "the guest", "at_the_end": {"neighbours": {"W": {"count": 9, "shortest_Å": 2.6, "mean_Å": 2.79}}, "charge_e": -0.07, "volume_Å³": 14.2, "moment_μB": 0.0}, "jump_Å": 2.16, "neighbours_left_behind": 4, "other_atoms_that_moved_over_1_Å": ["W 2.2"], "band": [[0.0, 0.0], [0.1, 0.45], [0.4, 1.06], [1.0, 1.41], [1.6, 1.17], [1.9, 0.52], [2.1, 0.34], [2.2, -0.17]], "other_bands'_tops_eV": ["1.49", "1.49", "1.49", "1.83 (unfinished)", "1.95 (unfinished)", "2.10 (unfinished)"], "moved_with_spin": false, "rise_in_the_cell's_pressure_from_start_to_top_GPa": 1.22}}, {"cell": 2, "solution_energy_eV": {"r²SCAN": 1.74, "PBEsol": 1.46, "RPBE": 1.66}, "barrier_eV": {"r²SCAN": 0.49, "PBEsol": 0.56, "RPBE": 0.53}, "top_over_the_element_eV": {"r²SCAN": 2.23, "PBEsol": 2.02, "RPBE": 2.19}, "end_over_start_eV": {"r²SCAN": -2.19, "PBEsol": -1.94, "RPBE": -1.95}, "log10_of_the_hop's_rate_per_s": {"100 °C": {"r²SCAN": 6.3, "PBEsol": 5.3, "RPBE": 5.8, "spread": 1.0}, "400 °C": {"r²SCAN": 9.5, "PBEsol": 9.0, "RPBE": 9.2, "spread": 0.5}}, "host_settled_by_eV": {"r²SCAN": 0.21}, "in_r²SCAN": {"start's_distance_from_the_void_Å": 0.7, "at_the_start": {"neighbours": {"N": {"count": 1, "shortest_Å": 2.07, "mean_Å": 2.07}, "W": {"count": 9, "shortest_Å": 2.54, "mean_Å": 2.78}}, "charge_e": 0.23, "volume_Å³": 12.3, "moment_μB": 0.0, "atoms_near": "N -1.67 1.23 -0.07; N 2.38 0.40 0.06; W -0.24 2.03 -1.51; W 1.68 0.11 1.92; W -0.74 -2.44 -0.37; W 2.11 -1.69 -0.23; W 0.03 -1.83 2.05; N -0.50 -1.52 -2.29; W -2.21 -0.33 -1.77; W -2.48 0.18 1.50; W 2.18 0.53 -1.95; W 2.09 2.43 0.27; N -2.67 -1.96 -0.47; W -1.16 2.95 1.08; W -0.06 0.06 -3.52; N 1.09 -3.24 -1.06"}, "host_atoms_displaced_over_1_Å_at_the_start": {"N": 1, "W": 1}, "rise_in_the_cell's_pressure_on_insertion_GPa": 3.09, "estimated_change_at_a_relaxed_volume_eV": {"solution_energy": -0.24, "barrier": 0.0}, "at_the_top": {"neighbours": {"N": {"count": 1, "shortest_Å": 1.95, "mean_Å": 1.95}, "W": {"count": 9, "shortest_Å": 2.41, "mean_Å": 2.84}}, "charge_e": 0.26, "volume_Å³": 13.0, "moment_μB": 0.0, "atoms_near": "N -1.62 0.58 -0.92; W 2.02 -0.43 1.25; N 2.45 -0.16 -0.66; W -2.48 -0.51 0.72; W -0.12 1.56 -2.16; W 0.19 -2.29 1.41; W -1.19 2.46 0.44; W 2.16 1.89 -0.40; W -0.62 -2.86 -0.96; W 0.46 1.66 2.58; W 2.23 -2.20 -0.91; N -2.52 -2.15 -0.92; N -0.37 -1.91 -2.84; W -2.16 -0.80 -2.63; W 2.35 0.10 -2.65"}, "moving_most_across_the_top": "the guest", "at_the_end": {"neighbours": {"W": {"count": 8, "shortest_Å": 2.45, "mean_Å": 2.61}}, "charge_e": -0.43, "volume_Å³": 14.1, "moment_μB": 0.0}, "jump_Å": 2.74, "neighbours_left_behind": 7, "other_atoms_that_moved_over_1_Å": ["N 1.3"], "band": [[0.0, 0.0], [0.2, 0.19], [0.8, 0.46], [1.5, 0.15], [2.0, -0.5], [2.5, -1.45], [2.7, -1.68], [2.7, -2.22]], "other_bands'_tops_eV": ["0.46", "2.02 (unfinished)", "1.06 (unfinished)"], "moved_with_spin": false, "rise_in_the_cell's_pressure_from_start_to_top_GPa": 0.01}}, {"cell": 3, "doubts": ["Some of these results are doubtful; see the notes after them."], "solution_energy_eV": {"PBEsol": -0.85, "RPBE": -0.44}, "barrier_eV": {"r²SCAN": 0.57, "PBEsol": 0.56, "RPBE": 0.56}, "top_over_the_element_eV": {"PBEsol": -0.28, "RPBE": 0.12}, "end_over_start_eV": {"r²SCAN": 0.35, "PBEsol": 0.39, "RPBE": 0.42}, "log10_of_the_hop's_rate_per_s": {"100 °C": {"r²SCAN": 5.2, "PBEsol": 5.3, "RPBE": 5.3, "spread": 0.1}, "400 °C": {"r²SCAN": 8.9, "PBEsol": 8.9, "RPBE": 8.9, "spread": 0.0}}, "host_settled_by_eV": {"r²SCAN": 0.49}, "in_r²SCAN": {"start's_distance_from_the_void_Å": 2.3, "at_the_start": {"neighbours": {"N": {"count": 1, "shortest_Å": 2.07, "mean_Å": 2.07}, "W": {"count": 8, "shortest_Å": 2.55, "mean_Å": 2.76}}, "charge_e": 0.22, "volume_Å³": 13.1, "moment_μB": 0.0}, "host_atoms_displaced_over_1_Å_at_the_start": {"N": 3, "W": 2}, "rise_in_the_cell's_pressure_on_insertion_GPa": 1.45, "estimated_change_at_a_relaxed_volume_eV": {"solution_energy": -0.06, "barrier": 0.01}, "at_the_top": {"neighbours": {"N": {"count": 2, "shortest_Å": 1.99, "mean_Å": 2.08}, "W": {"count": 8, "shortest_Å": 2.53, "mean_Å": 2.9}}, "charge_e": 0.63, "volume_Å³": 12.6, "moment_μB": 0.0, "atoms_near": "N 1.79 0.29 -0.82; N 0.03 2.04 0.74; W -1.00 -2.22 -0.67; W -1.09 -1.29 2.22; W 1.25 2.37 -0.89; W -2.77 -0.02 0.70; W 1.63 -1.67 -1.66; W -1.72 2.32 -0.31; N -2.62 -0.96 -1.03; N 0.13 0.15 3.14; W -1.01 1.75 2.52; W 1.40 -2.65 1.21; W 3.25 0.11 0.57; N -0.63 -3.10 1.19; W -0.52 -0.90 -3.40"}, "moving_most_across_the_top": "the guest", "at_the_end": {"neighbours": {"N": {"count": 2, "shortest_Å": 2.02, "mean_Å": 2.06}, "W": {"count": 9, "shortest_Å": 2.65, "mean_Å": 2.92}}, "charge_e": 0.57, "volume_Å³": 12.5, "moment_μB": 0.0}, "jump_Å": 1.83, "neighbours_left_behind": 4, "other_atoms_that_moved_over_1_Å": [], "band": [[0.0, 0.0], [0.0, 0.02], [0.2, 0.06], [0.7, 0.38], [1.1, 0.52], [1.5, 0.42], [1.8, 0.32]], "other_bands'_tops_eV": ["2.43", "2.69", "2.87 (unfinished)", "2.49 (unfinished)"], "moved_with_spin": false, "rise_in_the_cell's_pressure_from_start_to_top_GPa": -0.17}, "notes_on_the_results": {"doubts": ["The host settled by 0.5 eV around this guest, so its cell is no longer quite the one that other guests met."]}}, {"cell": 3, "solution_energy_eV": {"PBEsol": -1.35, "RPBE": -0.69}, "barrier_eV": {"PBEsol": 2.88, "RPBE": 2.83}, "top_over_the_element_eV": {"PBEsol": 1.53, "RPBE": 2.14}, "end_over_start_eV": {"PBEsol": 2.45, "RPBE": 2.41}, "log10_of_the_hop's_rate_per_s": {"100 °C": {"r²SCAN": -27.8, "PBEsol": -26.1, "RPBE": -25.3, "spread": 2.5}, "400 °C": {"r²SCAN": -9.4, "PBEsol": -8.5, "RPBE": -8.0, "spread": 1.4}}, "in_r²SCAN": {"start's_distance_from_the_void_Å": 0.6, "at_the_start": {"neighbours": {"W": {"count": 11, "shortest_Å": 2.56, "mean_Å": 2.79}}, "charge_e": -0.23, "volume_Å³": 13.5, "moment_μB": 0.0, "atoms_near": "W 1.32 -2.14 0.45; W -2.21 -1.39 0.32; W 1.48 1.79 -1.28; W -1.04 2.45 -0.24; W 0.87 1.98 1.66; W -1.07 0.75 -2.43; W -1.90 0.82 1.97; W 2.85 0.16 0.34; W 1.35 -0.98 -2.37; W -0.77 -2.25 -1.70; W 1.34 -0.47 2.80; W -1.06 -1.86 2.67; N -0.63 -0.07 3.45; W -3.32 0.88 -0.88"}, "host_atoms_displaced_over_1_Å_at_the_start": {"N": 2}, "rise_in_the_cell's_pressure_on_insertion_GPa": 0.74, "estimated_change_at_a_relaxed_volume_eV": {"solution_energy": -0.01, "barrier": -0.03}, "at_the_top": {"neighbours": {"W": {"count": 9, "shortest_Å": 2.43, "mean_Å": 2.62}}, "charge_e": -0.49, "volume_Å³": 13.4, "moment_μB": 0.0, "atoms_near": "W -0.12 -1.79 -1.64; W -0.43 -0.35 2.49; W -1.27 2.19 0.37; W 1.00 1.99 -1.27; W -2.54 -0.40 0.04; W 1.85 0.68 1.67; W 1.30 -2.14 0.85; W 2.33 -0.39 -1.44; W -1.27 0.70 -2.51; N 1.25 -1.65 2.86"}, "moving_most_across_the_top": "W, 2.6 Å from the guest", "at_the_end": {"neighbours": {"W": {"count": 11, "shortest_Å": 2.47, "mean_Å": 2.81}}, "charge_e": -0.27, "volume_Å³": 13.3, "moment_μB": 0.0}, "jump_Å": 3.46, "neighbours_left_behind": 7, "other_atoms_that_moved_over_1_Å": ["W 1.0"], "band": [[0.0, 0.0], [0.4, 0.73], [0.8, 1.69], [1.6, 2.23], [2.4, 2.66], [2.9, 2.78], [3.0, 3.0], [3.0, 2.64], [3.0, 2.29], [3.1, 2.56], [3.5, 2.47]], "band's_warnings": ["neb_end_point"], "other_bands'_tops_eV": ["3.55", "2.65 (to no well)", "3.54 (unfinished)", "3.77 (unfinished)", "3.88 (unfinished)"], "moved_with_spin": false, "rise_in_the_cell's_pressure_from_start_to_top_GPa": 0.78}}], "run_times": ["a search for paths on the learned potential PET-MAD-S 1.6 (101 atoms): 3,422 s on 16 vCPUs (Intel Xeon).", "r²SCAN relaxations and elastic bands in our DFT code, for a guest in a void, 17 runs (101 atoms): 34 to 116 s each on one H100.", "searches for saddles and their ends with a learned potential, and not DFT, 7 runs (101 atoms): 23 to 99 s each on one shared H100.", "a search for paths on the learned potential PET-MAD-S 1.6, 4 runs (101 atoms): 1,246 to 2,341 s each on 4 vCPUs (AMD EPYC, Intel Xeon).", "searches for lower electronic states, and single points in r²SCAN, PBEsol and RPBE, in our DFT code, 9 runs (100 to 101 atoms): 29 to 106 s each on one H100.", "r²SCAN relaxation of an element's crystal in our DFT code (4 atoms): 23 s on 8 vCPUs (AMD EPYC).", "PBEsol relaxation of an element's crystal in our DFT code (4 atoms): 18 s on 8 vCPUs (AMD EPYC).", "RPBE relaxation of an element's crystal in our DFT code (4 atoms): 18 s on 8 vCPUs (AMD EPYC).", "searches for lower electronic states, and single points in r²SCAN, PBEsol and RPBE, in our DFT code, 3 runs (100 atoms): 28 to 32 s each on one H200."]}